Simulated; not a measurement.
{"formula": "Tl4PbTe3", "space_group": "I4/mcm", "property": "relaxed structure and ground state", "method": {"name": "PBE", "program": "dft", "in_general": "The crystal is relaxed with density functional theory in a plane-wave PAW code, using PBE, a GGA functional, with spin. DFT starts from a learned potential's guess (PET-MAD or PET-OMat) where that lies near the starting structure, and from the starting structure too where the guess goes far. A few collinear magnetic orders are tried wherever a moment survives, and the relaxation keeps the starting symmetry unless such an order lowers it. All this is at 0 K, for perfectly ordered crystals, without zero-point energy, spin–orbit coupling, a Hubbard U or long-range dispersion forces.", "caveats": ["Spin–orbit coupling, which is left out, may narrow or close this gap. In our tests on 186 insulators with lead, pooled over methods from PBE and r²SCAN to hybrids and G₀W₀, it took 0.3 eV off the gap in the median, and up to 1.4."]}, "structure": {"cell": {"a": 8.992, "c": 13.482}, "sites": [["Tl", "16l", 0.1463, 0.6463, 0.1579], ["Pb", "4c", 0, 0, 0], ["Te", "4a", 0, 0, 0.25], ["Te", "8h", 0.3355, 0.8355, 0]], "relaxed_in": "PBE", "starting_structure": "a measured one from the Crystallography Open Database", "before_relaxation": {"space_group": "I4/mcm", "cell": {"a": 8.849, "c": 13.059}, "sites": [["Tl", "16l", 0.1476, 0.6476, 0.162], ["Pb", "4c", 0, 0, 0], ["Te", "4a", 0, 0, 0.25], ["Te", "8h", 0.336, 0.836, 0]]}}, "values": {"volume_Å3_per_atom": 34.06, "density_g_per_cm3": 8.58, "formation_energy_eV_per_atom": -0.328, "band_gap_eV": 0.14, "least_direct_gap_eV": 0.14, "magnetic_order": "none"}, "measured": ["Measured at an unlisted temperature: a = 8.849 Å and c = 13.059 Å (Inorganic Materials (USSR) 24, 1265, 1988; COD 1539243). The relaxed volume is 6.6% larger. In the measured cell, the relaxed fractional coordinates put every atom within 0.06 Å of its measured place."], "notes_on_the_results": {"notes": ["Relaxed Tl₄PbTe₃: space group I4/mcm, 16 atoms in the primitive cell, 34.06 Å³ per atom, 8.58 g/cm³", "Neighbours: Tl has 5 Te (1 at 3.21, 2 at 3.52 and 2 at 3.66 Å) and 4 Tl (3 at 3.62 and 1 at 3.72 Å). Pb has 6 Te (4 at 3.36 and 2 at 3.37 Å) [PbTe₆ octahedron]. Te1 has 2 Pb at 3.37 Å and 8 Tl at 3.66 Å. Te2 has 6 Tl (2 at 3.21 and 4 at 3.52 Å) and 2 Pb at 3.36 Å.", "Formation energy: −0.328 eV per atom, from hcp Tl (space group P6_3/mmc), fcc Pb (space group Fm-3m) and trigonal Te (space group P3_121).", "Magnetism: no moments survive from a start with parallel spins.", "Band gap (PBE): 0.14 eV, direct, at Γ. Spin–orbit coupling, which is left out, may narrow or close this gap. In our tests on 186 insulators with lead, pooled over methods from PBE and r²SCAN to hybrids and G₀W₀, it took 0.3 eV off the gap in the median, and up to 1.4."]}, "run_times": {"this_calculation": ["PBE single point, 3 runs (16 atoms): from 7 s (3×3×3 k-mesh, light settings) to 15 s (16 k-points, spin-polarised) on 4 vCPUs (Intel Xeon), summing to 34 s.", "PBE relaxation, 2 runs (16 atoms, 75 k-points): 6 s (2 steps) and 16 s (6 steps) on 16 vCPUs (AMD EPYC).", "PBE single point with band energies (16 atoms, 75 k-points, bands at 42 k-points): 9 s on 16 vCPUs (Intel Xeon).", "PBE single point with band energies, 2 runs (16 atoms, 75 k-points, bands at 3 k-points): 18 to 24 s each on 4 vCPUs (Intel Xeon).", "Together these used 13 vCPU-minutes."]}}